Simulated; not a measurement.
{"formula": "Tb2ZrS5", "space_group": "Pnma", "property": "band gap", "method": {"name": "HSE06, without phonons or spin–orbit coupling", "program": "our DFT code", "known_error": "In our tests on six semiconductors with 4f electrons in the core, HSE06's gap was narrower than the measured one, mostly an edge of absorption, by 0.35 eV on average and by up to 0.6."}, "notes": ["Real 4f levels can lie within the gap, and absorb light below it.", "The remaining notes are on the crystal's structure and ground state.", "Tb is calculated as trivalent, with its 4f electrons held in the core, so their moment and levels are left out. Its PAW file is pslibrary's, regenerated with an added f projector that was set by agreement with VASP."], "structure": {"cell": {"a": 11.595, "b": 7.769, "c": 7.273}, "sites": [["Tb", "8d", 0.1787, 0.0024, 0.0218], ["Zr", "4c", 0.4938, 0.25, 0.0773], ["S", "4c", 0.208, 0.25, 0.3095], ["S", "4c", 0.318, 0.25, 0.8316], ["S", "4c", 0.4969, 0.25, 0.4488], ["S", "8d", 0.0941, 0.0366, 0.6604]], "relaxed_in": "r²SCAN", "starting_structure": "a calculated one from the Materials Project"}, "values": {"band_gap_eV": 1.97, "gap_type": "direct", "valence_top_at": "Γ", "conduction_bottom_at": "Γ", "least_direct_gap_eV": 1.97}, "ground_state": {"method": "r²SCAN", "program": "our DFT code", "energy_above_hull_meV_per_atom": 0, "band_gap_eV": 1.5, "magnetic_order_without_4f_moments": "none"}, "run_times": {"this_property": ["Our DFT code, HSE06 single point with band energies (32 atoms, 24 k-points, bands at 2 k-points): 5.4 min on 32 vCPUs (AMD EPYC)."]}}